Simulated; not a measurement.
{"material": "amorphous Fe₆₀Ni₂₁Zr₁₉", "nominal_atomic_percent": {"Fe": 60.0, "Ni": 21.0, "Zr": 19.0}, "how_its_cells_were_made": "The learned potential PET-OMat-S 1.0 cooled 4 melts of about 100 atoms (starting temperature 1700 to 1900 K) at 13 to 15 K/ps, with its pressure corrected to DFT's, to 45% of their starting temperature, and then to 300 K in a few ps. VASP, in r²SCAN at one k-point, with collinear spin from a ferromagnetic start, then relaxed each glass's atoms and volume at 0 K. So fast a quench leaves more disorder than a real glass has, and the composition may really crystallise or unmix.", "cell": "Number 2 of 4. One cell's values scatter about the glass's.", "atoms_in_the_cell": {"Fe": 60, "Ni": 21, "Zr": 19}, "structure": {"method": "A learned potential's quench, relaxed in r²SCAN by VASP.", "cubic_cell_side_angstrom": 11.084, "positions_angstrom": {"Fe": [[10.27, 0.84, 10.67], [8.72, 5.37, 1.59], [10.55, 4.23, 2.79], [0.29, 7.59, 4.84], [1.85, 4.71, 2.64], [3.33, 6.12, 9.08], [1.88, 6.33, 6.77], [4.42, 1.31, 4.64], [6.27, 0.06, 5.86], [1.64, 0.16, 0.11], [2.45, 1.93, 6.37], [5.58, 8.48, 2.08], [6.42, 4.05, 1.62], [4.04, 7.35, 6.72], [5.85, 8.75, 5.89], [1.55, 9.1, 3.5], [4.2, 9.68, 11.06], [5.76, 10.54, 3.62], [10.69, 4.86, 0.24], [9.95, 9.03, 3.21], [7.28, 9.48, 7.65], [4.11, 8.73, 4.17], [2.27, 0.05, 4.88], [5.26, 6.55, 4.82], [9.71, 0.24, 1.92], [7.29, 8.38, 4.05], [0.18, 8.37, 7.15], [5.11, 5.15, 6.95], [6.63, 6.39, 0.72], [10.04, 1.32, 8.22], [1.23, 10.74, 7.18], [2.52, 6.85, 4.27], [8.64, 10.61, 9.31], [5.99, 2.33, 0.07], [9.23, 8.5, 5.73], [0.05, 10.01, 5.2], [4.47, 7.31, 11.0], [7.98, 2.0, 9.59], [9.11, 8.11, 8.62], [2.37, 8.46, 8.22], [7.7, 9.98, 2.19], [2.27, 8.33, 10.67], [11.0, 1.32, 5.92], [0.54, 0.45, 3.32], [8.29, 7.7, 1.91], [8.06, 3.8, 3.39], [3.38, 3.41, 10.22], [4.98, 4.88, 10.91], [9.49, 9.28, 0.44], [7.87, 0.4, 0.29], [7.29, 1.42, 2.68], [3.12, 4.05, 7.82], [9.01, 6.83, 10.78], [6.82, 6.0, 3.14], [7.72, 4.48, 10.45], [3.8, 3.43, 1.51], [5.55, 3.51, 3.83], [4.75, 8.63, 8.85], [0.58, 9.72, 1.38], [9.71, 2.05, 3.59]], "Ni": [[5.78, 3.47, 9.03], [0.61, 5.27, 4.71], [9.71, 10.31, 7.18], [7.61, 2.27, 5.18], [10.28, 6.26, 6.69], [9.65, 3.83, 5.24], [3.89, 1.74, 8.58], [2.73, 2.24, 3.35], [10.13, 3.3, 9.59], [2.42, 5.57, 0.37], [5.76, 10.97, 1.1], [9.2, 5.56, 8.78], [7.84, 0.89, 7.38], [6.97, 4.67, 5.34], [2.2, 8.77, 5.81], [3.78, 1.17, 0.01], [0.79, 2.87, 4.38], [2.99, 10.57, 9.27], [5.01, 1.7, 2.33], [1.29, 4.25, 9.7], [2.94, 8.16, 1.85]], "Zr": [[7.57, 6.78, 6.63], [5.81, 0.27, 9.26], [1.1, 2.56, 1.15], [3.25, 10.84, 2.3], [0.39, 3.96, 7.15], [6.31, 6.28, 9.1], [0.17, 9.75, 9.5], [5.4, 2.52, 6.69], [1.44, 1.7, 9.06], [0.5, 6.63, 9.37], [8.2, 3.66, 7.48], [3.98, 10.47, 6.81], [9.24, 6.22, 4.15], [8.93, 2.77, 0.97], [4.28, 5.96, 2.33], [6.97, 8.85, 10.67], [8.59, 10.96, 4.74], [0.32, 6.99, 1.79], [3.16, 4.31, 5.13]]}}, "density": {"method": "The volume that VASP's r²SCAN gave after the learned potential's quench.", "known_error": "Against 31 measured amorphous metals it was 3% high on average, and its root-mean-square error in a change was 9%.", "g_per_cm3": 7.7}}